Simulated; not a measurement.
{"formula": "NbW2Se2S4", "space_group": "R3m", "property": "electric field gradients and quadrupole couplings", "method": {"name": "r²SCAN+rVV10", "program": "dft", "known_error": "In our tests on 74 crystals, none a known magnet or with a U, 83 quadrupole couplings lay typically 10% from the measured ones, but small ones can be far off, and in four salts with nearly degenerate d orbitals Fe's Mössbauer splittings were mostly 1.6 to 3 times too large."}, "notes": ["The gradients are for atoms at rest. Vzz is the tensor's principal value of largest size. A coupling is the size of eQVzz/h, for the isotope's tabulated quadrupole moment Q (Stone, IAEA, INDC(NDS)-0833, 2021). A site's number counts its element's sites in the structure's order.", "Spin–orbit coupling is left out, which can move the gradients at and beside W. In our tests it moved some heavy elements' by next to nothing, and Bi's in Bi₂Se₃ by over half.", "We haven't compared a gradient at W1 and W2 with measurement, so the known error doesn't cover it."], "caution": "The crystal's structure or ground state is in some doubt; see the notes after the results.", "values": {"sites": {"Nb": {"Vzz_1e21_V_per_m2": -7.57, "asymmetry": 0.1, "Vzz_axis": "along c", "isotope": "93Nb", "quadrupole_coupling_size_MHz": 58.6, "highest_NQR_line_MHz": 9.75}, "W1": {"Vzz_1e21_V_per_m2": -19.2, "asymmetry": 0.0}, "W2": {"Vzz_1e21_V_per_m2": -19.1, "asymmetry": 0.0}, "Se1": {"Vzz_1e21_V_per_m2": -4.5, "asymmetry": 0.13}, "Se2": {"Vzz_1e21_V_per_m2": -4.17, "asymmetry": 0.13}, "S1": {"Vzz_1e21_V_per_m2": -5.42, "asymmetry": 0.0, "isotope": "33S", "quadrupole_coupling_size_MHz": 9.1, "highest_NQR_line_MHz": 4.55}, "S2": {"Vzz_1e21_V_per_m2": -5.54, "asymmetry": 0.0, "isotope": "33S", "quadrupole_coupling_size_MHz": 9.3, "highest_NQR_line_MHz": 4.65}, "S3": {"Vzz_1e21_V_per_m2": -5.55, "asymmetry": 0.0, "isotope": "33S", "quadrupole_coupling_size_MHz": 9.32, "highest_NQR_line_MHz": 4.66}, "S4": {"Vzz_1e21_V_per_m2": -5.4, "asymmetry": 0.0, "isotope": "33S", "quadrupole_coupling_size_MHz": 9.05, "highest_NQR_line_MHz": 4.53}}}, "structure": {"cell": {"a": 3.26, "c": 56.889}, "sites": [["Nb", "3a", 0, 0, 0], ["W", "3a", 0, 0, 0.2205], ["W", "3a", 0, 0, 0.7787], ["Se", "3a", 0, 0, 0.3027], ["Se", "3a", 0, 0, 0.3639], ["S", "3a", 0, 0, 0.0851], ["S", "3a", 0, 0, 0.139], ["S", "3a", 0, 0, 0.8602], ["S", "3a", 0, 0, 0.9141]], "relaxed_in": "r²SCAN+rVV10", "starting_structure": "a calculated one from the Alexandria database"}, "ground_state": {"method": "r²SCAN+rVV10", "program": "dft", "energy_above_hull_meV_per_atom": 56, "magnetic_order": "antiferromagnetic"}, "notes_on_the_results": {"notes": ["By Löwdin's projections, Nb's d orbitals hold 4.19 electrons, and dxy + dx²−y² − (dxz + dyz)/2 − dz² is −0.05, with z along the axis of Vzz. These counts move charge from anions to cations, so they compare only between sites with like neighbours, and to about 0.03 electron. A positive imbalance makes Vzz more positive, but uneven p orbitals, which aren't counted, often outweigh it.", "At W1, W2, Se1, Se2, S1, S2, S3 and S4, a coarser mesh of k-points may change the gradient by up to a quarter, or by 0.04 × 10²¹ V/m² where it is small.", "The gradients are those of the magnetic state, whose order, uneven filling of the orbitals or slight distortion can give a site a gradient or an asymmetry that the structure's symmetry forbids. Where it makes a site's atoms differ, the largest is given. Vzz runs from −7.57 to −7.05 at Nb, from −4.50 to −4.20 at Se1 and from −4.17 to −3.84 at Se2. An NQR line leaves out the hyperfine field of that order, which would split it.", "The remaining notes are on the crystal's structure and ground state.", "The crystal's relaxation began in space group P3m1 with 9 atoms in the primitive cell, and didn't keep that symmetry.", "DFT often gives a metal weak moments that the real one lacks, so this one's may not be real.", "Against the structure on which the magnetic orders were first compared, the lowest one's relaxation strains the crystal by up to 5.2% and shifts atoms by up to 0.80 Å.", "The ground state's bands, in r²SCAN+rVV10, touch or overlap only slightly, and that functional can close a real gap.", "Spin–orbit coupling takes the ground state's density of states at the Fermi level from 0.06 to 0.34 per eV per atom.", "The moments vanish in a run with spin–orbit coupling, so the magnetic order that is given may exist only without it."]}, "run_times": {"this_property": ["r²SCAN+rVV10 single point with electric field gradients, 2 runs (36 atoms, spin-polarised): 2.9 min (84 k-points) and 5.0 min (156 k-points) on 16 vCPUs (AMD EPYC).", "r²SCAN+rVV10 single point (36 atoms, 144 k-points, spin-polarised): 4.6 min on 16 vCPUs (AMD EPYC).", "Together these used 3.3 vCPU-hours."]}}